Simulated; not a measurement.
{"formula": "UN", "space_group": "R-3m", "property": "magnetic ground state among collinear orders", "method": {"name": "r²SCAN", "program": "dft", "known_error": "On compounds of Ce, Yb and the actinides in our tests, it told rightly whether a magnet has a net moment or is an antiferromagnet in 29 of 41, and gave moments to 30 of 43 that have no magnetic order."}, "notes": ["The moments are spins alone, and a site's is that within a sphere whose radius is about 0.4 of its atom's shortest bond.", "The values with spin–orbit coupling rest on a further run, with no atom moved and the spins started along c. All the others leave it out.", "The moments on uranium are the spins alone, without the orbital moment, which opposes the spin and is usually as large or larger. The real moments on uranium, and their order, may be quite different, and in many such metals they vanish.", "DFT can miss strong correlation in the 5f bands of uranium, so the real states at the Fermi level may be quite different.", "r²SCAN can give a metal moments that are too large, or that the real one lacks, and can choose the wrong order."], "caution": "Some of these results are doubtful; see the notes after them.", "values": {"magnetic_order": "antiferromagnetic", "kind_of_order_is_decided_in_this_method": true, "net_moment_μB_per_formula_unit": 0.0, "site_moments_μB": {"U": [1.55, -1.55]}, "with_spin_orbit": {"sizes_of_spin_moments_μB": {"U": 1.39}}, "without_it_on_the_same_k_points": {"sizes_of_spin_moments_μB": {"U": 1.54}}, "list_of_orders": [{"order": "parallel spins", "energy_meV_per_magnetic_atom": 0}, {"order": "the ground state's order (spins opposed in half of the U–U pairs at 3.45 Å and all at 4.88 Å)", "energy_meV_per_magnetic_atom": 9.0}, {"order": "spins opposed in 1/3 of the U–U pairs at 3.45 Å and 1/3 at 4.88 Å", "energy_meV_per_magnetic_atom": 32}, {"order": "spins opposed in 1/4 of the U–U pairs at 3.45 Å and half at 4.88 Å", "energy_meV_per_magnetic_atom": 41}]}, "structure": {"cell": {"a": 3.412, "c": 8.805}, "sites": [["U", "3a", 0, 0, 0], ["N", "3b", 0, 0, 0.5]], "relaxed_in": "r²SCAN", "starting_structure": "a measured one from the Crystallography Open Database"}, "measured": ["The measured magnetic order is antiferromagnetic, in a type-I pattern, at low temperature (quoted by Lu et al., arXiv:1005.5510, 2010).", "The measured ordered moment of its U atoms is 0.75 μB (quoted by Lawrence Bright et al., arXiv:1907.11685, 2019). In U the orbital moment opposes the spin and is often the larger, so the measured moment can't be compared with a calculated spin, and any nearness of the two is chance.", "A real order can be non-collinear, or repeat over a longer distance than any of the few arrangements that are calculated.", "An ordered moment that is measured by neutrons includes the orbital part, and in an antiferromagnet is lowered by zero-point fluctuations of the spins, while a calculated one is the spin within a sphere."], "ground_state": {"method": "r²SCAN", "program": "dft", "energy_above_hull_meV_per_atom": 0}, "notes_on_the_results": {"notes": ["By their coarse meshes of k-points, the list's energies can be several meV off.", "The crystal's relaxation began in space group Fm-3m with 2 atoms in the primitive cell, and didn't keep that symmetry.", "A partly filled 5f shell has several states in r²SCAN, and a calculation can end in one that is up to 0.1 eV per atom above the lowest, with another gap and another ranking of the magnetic orders. In our tests, r²SCAN's volumes for metals with moments on uranium ran from 4% too small to 7% too large. An order of the 5f electrons can distort a crystal far more here than it really does: in our tests it strained a cubic one by 3.5%. In our tests against measurement, r²SCAN bound U₂N₃ too strongly, by 0.12 to 0.15 eV per atom, though it had UN's formation energy right.", "Spins are parallel out to 3.41 Å, and opposed in all of the U–U pairs at 3.53 Å and in all at 4.91 Å. The spins form alternating (001) layers, 2.9 Å apart. In the usual cubic axes of the undistorted crystal, they are (111) layers. The pairs that N bridges at over 140° are U–N–U at 4.91 Å (180°), all opposed.", "This is the lowest state found from seven collinear starts. The list's distances and energies, per U, are from rougher runs with fewer k-points, on the structure relaxed from parallel spins. With the two compared states relaxed and with the full k-points, this state lies 16.4 meV per U below parallel spins. The list leaves out further states, from +76 up.", "This order ends lower than in the list, after a relaxation that strains the crystal by up to 4.0%.", "Spin–orbit coupling takes the ground state's density of states at the Fermi level from 0.60 to 0.73 per eV per atom."]}}